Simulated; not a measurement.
{"formula": "Li2EuGeS4", "space_group": "I-42m", "property": "the gap and the moments in a hybrid functional", "method": {"name": "a hybrid functional, starting from the crystal as relaxed in r²SCAN", "program": "our DFT code", "settings": {"hybrid": "r2SCANh"}, "run_in": "r²SCANh", "as_run": ["Our DFT code calculated the crystal as relaxed in r²SCAN, with no atom moved and in its magnetic order, in r²SCANh, which has 10% exact exchange at every range, with the rest of exchange and correlation from r²SCAN."], "in_general": "Bands and any moments are made self-consistent in the hybrid from the ground state's magnetic order, with atoms held and without spin–orbit coupling. The less a crystal screens, the more exact exchange it needs. In our tests against 125 nonmagnetic solids' measured gaps, HSE06 was mostly nearer where PBE0 gave under 5 eV, which averaged 0.5 too wide. PBE0 was nearer above. Beyond 6.5 eV both fell short. Our DFT code gives the levels and the moments, and our own scripts find the band edges among them.", "caveats": ["With divalent europium a hybrid's gap can depend on the code. In HSE06, on the same structures of 18 such crystals, VASP's gap was 6 to about 75% narrower than that of our DFT code, with a median of 13%. The difference was mostly about 0.2 eV, so it matters most in narrow gaps. Our DFT code is probably nearer to HSE06's own result, since its all-electron and PAW gaps agreed within 3% in three such crystals, though no independent code has confirmed that."]}, "notes": ["Our DFT code calculated the crystal as relaxed in r²SCAN, with no atom moved and in its magnetic order, in r²SCANh, which has 10% exact exchange at every range, with the rest of exchange and correlation from r²SCAN."], "values": {"band_gap_by_r²SCANh_in_eV": 1.37}, "structure": {"cell": {"a": 6.539, "c": 7.691}, "sites": [["Li", "4d", 0, 0.5, 0.25], ["Eu", "2a", 0, 0, 0], ["Ge", "2b", 0, 0, 0.5], ["S", "8i", 0.1973, 0.1973, 0.336]], "relaxed_in": "r²SCAN", "starting_structure": "a measured one from the Crystallography Open Database"}, "notes_on_the_results": {"notes": ["Band gap (r²SCANh): 1.37 eV, indirect. The least direct gap is 1.42 eV. That is in the zone of the magnetic cell, which is twice as large as the crystal's primitive cell and folds its bands. r²SCAN's own gap is 0.36 eV, and its least direct gap is 0.39 eV. With divalent europium this gap depends on the code: VASP's is usually narrower than our DFT code's.", "Moments in r²SCANh: Eu 6.91 (6.87 before) μB, with a net moment of 0.00 μB per formula unit."]}, "run_times": {"this_calculation": ["Our DFT code, r²SCANh single point (16 atoms, 32 k-points, spin-polarised): 25 s on 16 vCPUs (Intel Xeon)."]}}